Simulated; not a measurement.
{"material": "amorphous Si₆₇Al₂₈Sr₅ oxynitride with 56% N", "family": "silicate glasses and oxynitrides", "design": {"base": "Si", "second": "Al", "second_percent": 28, "third": "Sr", "third_percent": 5, "fourth": null, "fourth_percent": 0, "nitrogen": 56}, "nominal_atomic_percent": {"Al": 11.6, "N": 32.8, "O": 25.77, "Si": 27.75, "Sr": 2.07}, "method": "One cell of this glass, which learned potentials quenched from the melt and DFT then relaxed. One cell's values scatter about the glass's. Springs kept the hot anions from pairing. So fast a quench leaves more disorder than a real glass has, and the composition may really crystallise or unmix. VASP then calculated the cells in r²SCAN+rVV10 at one k-point, without spin. A cell counts as relaxed if no force is over 0.15 eV/Å. A learned potential proposes how the ions follow a strain or a field, and directions in which it slides are pinned. That can leave one cell's modulus a fifth too high. The moduli are Voigt's averages, an upper bound. Neighbours are counted within 1.32 times the cation's usual distance to its three nearest anions, and their means are over the cations. The mean bond length averages each kind of bond's median. The formation energy is from the elements' crystals and molecules, whose runs had their own cutoff and k-meshes, with no correction. The electrons' responses are plain r²SCAN's. The spectrum is of independent electrons on a finer mesh, with the empty bands raised by HSE06's shift. Tauc's line is fitted where α is 30,000 to 200,000 per cm, and no gap is given where it ends well below the cells' lowest transitions. The index is at 633 nm, from ε∞ in a finite field, with that spectrum's dispersion.", "check_against_measurements": {"summary": "Against measurements on dense films and bulk glasses of oxides and oxynitrides, this method's mean error, and its root-mean-square error in a change, were: density 1% low and 5% (45 cases); Young's modulus 18% low and 21% (29 cases); index 1% high and 3% (34 cases); dielectric constant κ 3% low and 37% (76 cases); Tauc gap 13% low and 23% (31 cases, and 1 with no value). Over amorphous materials of all sorts, they were 1% high and 2% for 50 bond lengths, and 1% high and 13% for 53 coordination numbers. No formation energy or thermal conductivity was compared.", "properties": {"density": {"bar": "met", "least_change_taken_as_resolved": "12%"}, "Young's modulus": {"bar": "missed, with an error in a change of 21% (23% among films), against a bar of 11% and 64% for predicting no change", "least_change_taken_as_resolved": "26%"}, "refractive index": {"bar": "missed, with an error in a change of 4.1% among films, against a bar of 3.5% and 19% for predicting no change", "least_change_taken_as_resolved": "7%"}, "dielectric constant κ": {"bar": "missed, with an error in a change of 37% (45% among films), against a bar of 15% and 90% for predicting no change", "least_change_taken_as_resolved": "57%"}, "Tauc gap": {"bar": "missed, with an error in a change of 23%, against a bar of 9% and 39% for predicting no change", "least_change_taken_as_resolved": "26%"}, "mean bond length": {"bar": "missed, with an error in a change of 2.7% among films, against a bar of 2% and 22% for predicting no change", "least_change_taken_as_resolved": "4%"}, "mean coordination number": {"bar": "missed, with an error in a change of 13% (15% among films), against a bar of 10% and 69% for predicting no change", "least_change_taken_as_resolved": "17%"}}}, "atoms_in_the_cell": {"Al": 12, "N": 34, "O": 27, "Si": 29, "Sr": 2}, "density_g_per_cm3": 2.988, "youngs_modulus_gpa": 166.713, "mean_coordination": 4.163, "mean_bond_length_angstrom": 1.817, "formation_energy_ev_per_atom": -1.953, "static_dielectric_constant": 8.138, "refractive_index": 1.828, "tauc_gap_ev": 5.18, "bulk_modulus_gpa": 111.314, "shear_modulus_gpa": 66.665, "electronic_dielectric_constant": 3.269, "hse06_gap_between_levels_at_gamma_ev": 4.545, "failures": [], "structure_from_the_learned_potential": {"cubic_cell_side_angstrom": 10.745, "positions_angstrom": {"Al": [[3.503, 4.9, 8.946], [4.18, 5.523, 3.225], [2.986, 7.76, 10.24], [2.064, 2.758, 2.452], [5.406, 9.571, 4.801], [3.103, 4.007, 5.541], [9.369, 9.314, 0.398], [9.552, 0.963, 5.653], [9.434, 8.575, 6.182], [5.456, 3.511, 10.218], [5.307, 10.535, 7.782], [5.179, 5.971, 6.169]], "N": [[9.696, 10.011, 5.08], [2.738, 4.559, 2.249], [9.891, 5.466, 0.627], [8.152, 8.385, 7.432], [6.553, 8.84, 3.524], [7.842, 1.463, 5.641], [4.404, 0.048, 10.533], [5.562, 6.305, 2.332], [9.464, 7.494, 4.645], [7.444, 0.764, 2.725], [6.961, 6.185, 10.525], [2.012, 6.607, 0.532], [0.499, 2.736, 1.354], [9.588, 4.713, 5.628], [5.968, 2.313, 0.769], [1.802, 1.214, 9.979], [9.16, 10.281, 9.476], [1.507, 4.182, 4.474], [2.802, 6.631, 3.851], [9.239, 7.813, 10.051], [3.974, 2.943, 9.081], [3.473, 0.307, 7.959], [3.499, 9.555, 4.373], [6.751, 2.975, 3.545], [2.023, 4.212, 10.064], [7.186, 5.833, 4.489], [4.742, 4.588, 4.765], [5.998, 9.308, 8.943], [5.684, 1.54, 7.447], [6.055, 6.596, 7.685], [5.01, 7.375, 4.973], [4.676, 7.933, 0.187], [4.428, 5.151, 10.718], [8.914, 9.173, 2.217]], "O": [[8.547, 5.517, 8.837], [2.289, 9.245, 9.666], [5.743, 9.304, 6.541], [0.3, 8.328, 0.948], [2.637, 7.845, 6.291], [10.028, 1.973, 9.876], [6.754, 3.768, 6.242], [2.495, 9.93, 1.818], [4.609, 0.473, 2.395], [3.326, 2.308, 0.961], [9.89, 4.103, 3.136], [10.595, 8.724, 7.574], [3.045, 6.719, 8.749], [10.246, 0.95, 7.343], [0.951, 5.865, 7.292], [8.444, 3.131, 1.239], [0.596, 9.188, 3.324], [5.558, 0.566, 4.736], [3.496, 5.297, 6.93], [0.088, 0.0, 0.989], [6.727, 9.69, 0.825], [2.391, 1.307, 3.41], [10.589, 2.18, 4.954], [3.141, 2.591, 6.511], [0.448, 6.245, 2.677], [8.178, 2.136, 8.203], [6.282, 4.151, 8.842]], "Si": [[7.107, 2.259, 6.929], [3.376, 7.896, 4.757], [2.66, 2.664, 10.155], [0.388, 1.457, 0.217], [2.315, 6.582, 7.277], [6.204, 7.175, 3.687], [7.2, 2.337, 1.979], [3.24, 10.686, 3.116], [9.732, 8.976, 3.733], [10.535, 3.744, 4.626], [6.51, 8.293, 7.682], [7.344, 9.812, 2.357], [0.428, 6.647, 1.092], [0.948, 9.566, 1.815], [4.065, 1.923, 7.658], [4.67, 1.229, 0.979], [6.875, 1.349, 4.262], [5.48, 6.487, 0.623], [5.49, 9.376, 10.532], [1.698, 5.507, 3.378], [6.439, 4.192, 4.658], [2.955, 10.7, 9.555], [9.884, 3.848, 1.538], [8.701, 6.268, 10.357], [9.333, 1.027, 8.701], [9.303, 8.77, 8.637], [8.854, 5.972, 4.866], [2.759, 5.106, 0.599], [6.875, 5.637, 8.843]], "Sr": [[1.507, 10.261, 6.42], [10.318, 4.122, 8.024]]}}, "structure_relaxed_by_dft": {"cubic_cell_side_angstrom": 10.728, "positions_angstrom": {"Al": [[3.49, 4.888, 8.923], [4.167, 5.51, 3.205], [2.976, 7.75, 10.223], [2.07, 2.749, 2.435], [5.401, 9.549, 4.798], [3.086, 3.993, 5.527], [9.387, 9.295, 0.397], [9.544, 0.968, 5.647], [9.44, 8.564, 6.169], [5.447, 3.512, 10.198], [5.297, 10.51, 7.771], [5.157, 5.957, 6.156]], "N": [[9.694, 10.0, 5.069], [2.728, 4.552, 2.25], [9.875, 5.447, 0.625], [8.156, 8.361, 7.416], [6.543, 8.826, 3.513], [7.834, 1.463, 5.636], [4.388, 0.037, 10.519], [5.555, 6.286, 2.325], [9.455, 7.478, 4.645], [7.442, 0.76, 2.713], [6.953, 6.174, 10.496], [2.01, 6.596, 0.53], [0.499, 2.729, 1.362], [9.553, 4.699, 5.643], [5.952, 2.305, 0.762], [1.791, 1.21, 9.958], [9.157, 10.256, 9.467], [1.493, 4.219, 4.497], [2.802, 6.648, 3.807], [9.247, 7.788, 10.034], [3.968, 2.939, 9.068], [3.467, 0.296, 7.946], [3.494, 9.553, 4.378], [6.733, 2.965, 3.532], [2.004, 4.211, 10.045], [7.172, 5.82, 4.476], [4.721, 4.587, 4.752], [5.997, 9.288, 8.928], [5.671, 1.531, 7.436], [6.05, 6.582, 7.656], [4.999, 7.368, 4.963], [4.666, 7.921, 0.188], [4.423, 5.14, 10.697], [8.902, 9.147, 2.211]], "O": [[8.54, 5.501, 8.804], [2.266, 9.227, 9.66], [5.741, 9.285, 6.529], [0.306, 8.324, 0.942], [2.614, 7.83, 6.271], [10.007, 1.976, 9.864], [6.721, 3.755, 6.224], [2.494, 9.932, 1.822], [4.608, 0.476, 2.395], [3.311, 2.299, 0.959], [9.867, 4.098, 3.147], [10.6, 8.72, 7.557], [3.056, 6.721, 8.732], [10.236, 0.955, 7.339], [0.937, 5.853, 7.327], [8.427, 3.13, 1.241], [0.606, 9.154, 3.325], [5.556, 0.56, 4.726], [3.473, 5.289, 6.914], [0.084, 0.002, 0.993], [6.718, 9.677, 0.821], [2.399, 1.324, 3.417], [10.591, 2.185, 4.967], [3.117, 2.586, 6.509], [0.436, 6.245, 2.664], [8.164, 2.137, 8.193], [6.276, 4.134, 8.819]], "Si": [[7.088, 2.255, 6.92], [3.366, 7.89, 4.742], [2.645, 2.662, 10.132], [0.385, 1.458, 0.222], [2.3, 6.578, 7.274], [6.196, 7.162, 3.682], [7.184, 2.328, 1.969], [3.241, 10.68, 3.123], [9.72, 8.956, 3.729], [10.518, 3.752, 4.639], [6.512, 8.276, 7.669], [7.339, 9.792, 2.348], [0.42, 6.64, 1.073], [0.95, 9.553, 1.819], [4.055, 1.914, 7.649], [4.659, 1.221, 0.974], [6.873, 1.344, 4.253], [5.47, 6.474, 0.618], [5.48, 9.359, 10.514], [1.684, 5.521, 3.38], [6.417, 4.186, 4.64], [2.942, 10.676, 9.541], [9.868, 3.843, 1.546], [8.694, 6.248, 10.327], [9.312, 1.023, 8.694], [9.306, 8.749, 8.623], [8.832, 5.962, 4.884], [2.754, 5.095, 0.596], [6.868, 5.619, 8.812]], "Sr": [[1.514, 10.278, 6.393], [10.315, 4.082, 8.025]]}}, "run_times": ["melt and quench on the learned potential PET-MAD-S 1.6 (with VASP's single points, to correct its pressure), 6 runs (103 to 104 atoms): 7,622 to 8,171 s each on 4 vCPUs (AMD EPYC).", "r²SCAN+rVV10 relaxation in VASP, 6 runs (103 to 104 atoms): 220 to 511 s each on 16 vCPUs (AMD EPYC, Intel Xeon).", "r²SCAN response to a field in VASP, 4 runs (103 to 104 atoms): 486 to 1,069 s each on 16 vCPUs (AMD EPYC, Intel Xeon).", "r²SCAN+rVV10 force constants in VASP, 4 runs (103 to 104 atoms): 587 to 1,025 s each on 16 vCPUs (AMD EPYC, Intel Xeon).", "r²SCAN+rVV10 elastic constants in VASP, 6 runs (103 to 104 atoms): 583 to 1,051 s each on 16 vCPUs (AMD EPYC, Intel Xeon).", "HSE06 levels in VASP, 4 runs (103 to 104 atoms): 94 to 164 s each on 16 vCPUs (AMD EPYC, Intel Xeon).", "r²SCAN optical spectrum in VASP, 4 runs (103 to 104 atoms): 322 to 1,083 s each on 16 vCPUs (AMD EPYC, Intel Xeon)."]}